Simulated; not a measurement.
{"formula": "MnPd3Zn12", "space_group": "P4/mmm", "property": "relaxed structure and formation energy", "method": {"name": "r²SCAN", "program": "dft", "known_error": "On magnetic metals in our tests, it missed measured formation enthalpies by 0.08 eV per atom and volumes by 2% on average. Its competing phases and elements may have used any of our builds. Put on one zero, their energies agreed within 0.13 meV per atom in nine of ten, but about one magnetic run in fifty ended in another state."}, "notes": ["A learned potential took the relaxation's first steps, and DFT finished it. No distortion of lower symmetry was looked for, except any that an order of spins or orbitals brings, so the crystal may be unstable against one.", "The hull is built from a list of measured and predicted phases of these elements, in the same method. Most of those were relaxed by a learned potential and then loosely by DFT, which in a few left the potential's cell as it was.", "In our tests the cohesive energies of 22 transition metals missed by 0.4 eV per atom on average, and a compound carries its elements' errors in proportion.", "The states at the Fermi level are averaged over about 0.1 eV.", "A label such as Pd1 counts that element's sites, in the structure's order.", "The formation energy is relative to antiferromagnetic δ-Mn (lower in r²SCAN than its usual form), fcc Pd (ferromagnetic in r²SCAN, unlike the real metal; the moments lower that metal by about 10 meV per Pd atom) and hcp Zn.", "Our list of phases has no other structure of this formula, so none was compared.", "r²SCAN can give a metal moments that are too large, or that the real one lacks, and can choose the wrong order."], "structure": {"cell": {"a": 3.819, "c": 15.213}, "sites": [["Mn", "1a", 0, 0, 0], ["Pd", "1b", 0, 0, 0.5], ["Pd", "2g", 0, 0, 0.2473], ["Zn", "1c", 0.5, 0.5, 0], ["Zn", "1d", 0.5, 0.5, 0.5], ["Zn", "2h", 0.5, 0.5, 0.2521], ["Zn", "4i", 0, 0.5, 0.1241], ["Zn", "4i", 0, 0.5, 0.3748]], "relaxed_in": "r²SCAN", "before_relaxation": {"source": "a calculated one from the Alexandria database", "space_group": "P4/mmm", "cell": {"a": 3.857, "c": 15.422}, "sites": [["Mn", "1a", 0, 0, 0], ["Pd", "1b", 0, 0, 0.5], ["Pd", "2g", 0, 0, 0.2463], ["Zn", "1c", 0.5, 0.5, 0], ["Zn", "1d", 0.5, 0.5, 0.5], ["Zn", "2h", 0.5, 0.5, 0.2505], ["Zn", "4i", 0, 0.5, 0.122], ["Zn", "4i", 0, 0.5, 0.3746]]}}, "values": {"formation_energy_eV_per_atom": -0.287, "energy_above_hull_meV_per_atom": 20, "cohesive_energy_eV_per_atom": 2.36, "band_gap_eV": 0.0, "states_at_fermi_level_per_eV_per_atom": 0.31, "unenhanced_sommerfeld_coefficient_mJ_per_K2_per_mol_of_atoms": 0.72, "density_g_per_cm3": 8.67, "volume_Å3_per_atom": 13.87, "magnetic_order": "ferromagnetic", "kind_of_order_is_decided_in_this_method": true, "net_moment_μB_per_formula_unit": 3.42, "dimensions_of_bonding": 3, "is_polar": false, "nearest_neighbours_Å": {"Zn–Zn": 2.67, "Pd–Zn": 2.68, "Mn–Zn": 2.69}, "neighbours": {"Mn": "12 Zn (8 at 2.69 and 4 at 2.70 Å) [cuboctahedron]", "Pd1 and Pd2": "12 Zn at 2.68 to 2.72 Å [cuboctahedron]", "Zn1": "8 Zn at 2.69 Å and 4 Mn at 2.70 Å [cuboctahedron]", "Zn2, Zn3 and Zn5": "8 Zn at 2.67 to 2.73 Å and 4 Pd at 2.70 to 2.72 Å [cuboctahedron]", "Zn4": "2 Pd at 2.68 Å, 2 Mn at 2.69 Å and 8 Zn (2 at 2.69, 4 at 2.70 and 2 at 2.73 Å) [cuboctahedron]"}, "shortest_distances_of_other_pairs_Å": {"Mn–Pd": 3.76, "Mn–Mn": 3.82, "Pd–Pd": 3.82}, "lowest_mixture_of_other_formulas": [{"formula": "PdZn3", "space_group": "I4/mmm", "share_of_atoms": 0.75, "formation_energy_eV_per_atom": -0.376, "structure_is_from": "the Materials Project"}, {"formula": "MnZn3", "space_group": "Pm-3m", "share_of_atoms": 0.25, "formation_energy_eV_per_atom": -0.101, "structure_is_from": "the Materials Project"}], "energy_above_that_mixture_meV_per_atom": 20}, "notes_on_the_results": {"notes": ["The relaxed crystal is itself among the listed phases, one from Alexandria."]}, "run_times": {"relaxation_and_ground_state": ["The learned potential PET-OMat, first guess at the structure, which DFT may not use (16 atoms): 11 s on 4 vCPUs (AMD EPYC).", "r²SCAN single point, 2 runs (16 atoms, spin-polarised): 14 s (36 k-points) and 34 s (200 k-points, light settings) on 4 vCPUs (AMD EPYC).", "r²SCAN single point, 12 runs (spin-polarised): from 10 s (16 atoms, 256 k-points, light settings) to 5.0 min (64 atoms, 324 k-points) on 16 vCPUs (AMD EPYC), summing to 12 min.", "r²SCAN relaxation, 6 runs (spin-polarised): from 16 s (16 atoms, 196 k-points, 5 steps) to 8.5 min (64 atoms, 324 k-points, 6 steps) on 16 vCPUs (AMD EPYC), summing to 15 min.", "r²SCAN single point with band energies (16 atoms, 1,296 k-points, bands at 111 k-points, spin-polarised): 59 s on 16 vCPUs (AMD EPYC).", "Together these used 7.4 vCPU-hours."]}}